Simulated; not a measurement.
{"formula": "CoCr(PO4)2", "space_group": "P2_1/m", "property": "refractive index and optical absorption", "method": {"name": "r²SCAN+U by independent particles, moved to HSE06's gap, without excitons, local fields, phonons or spin–orbit coupling", "program": "dft", "known_error": "We have no test on magnets, and in our tests on 54 other crystals with direct gaps over 1.2 eV, it missed the refractive index measured below the gap by 3% on average."}, "notes": ["The onsets share the error of HSE06's gap. In our tests on 44 magnetic insulators of 3d metals, HSE06 missed the measured gap, mostly an edge of absorption, by 0.7 eV on average, and was usually too wide.", "Coordinates of k are in the reciprocal axes of the conventional cell.", "The remaining notes are on the crystal's structure and ground state.", "In our tests on oxides, the gap in r²SCAN with a U missed measured ones by 0.5 eV on average, and was about as often too wide as too narrow.", "r²SCAN+U can choose the wrong magnetic order, or give one to a crystal that really has none."], "caution": "Some of these results are doubtful; see the notes after them.", "structure": {"cell": {"a": 4.75, "b": 5.713, "c": 9.666, "beta": 92}, "sites": [["Co", "2e", 0.0478, 0.25, 0.2317], ["Cr", "2e", 0.4454, 0.25, 0.7301], ["P", "2e", 0.6157, 0.25, 0.4118], ["P", "2e", 0.8881, 0.25, 0.9088], ["O", "2e", 0.1996, 0.25, 0.8849], ["O", "2e", 0.2976, 0.25, 0.3824], ["O", "2e", 0.6752, 0.25, 0.566], ["O", "2e", 0.8422, 0.25, 0.0647], ["O", "4f", 0.2406, 0.5392, 0.6617], ["O", "4f", 0.2736, 0.5427, 0.1637]], "relaxed_in": "r²SCAN+U (U = 2.3 eV on Co and 1 eV on Cr)", "starting_structure": "a calculated one from the Alexandria database"}, "values": {"refractive_index_at_long_wavelengths": 1.97, "electronic_permittivity": 3.87, "refractive_index_at_589_nm": 2.15, "refractive_index_at_589_nm_by_polarisation": {"along b": 1.95, "at 33° from a": 2.06, "at 35° from c": 2.41}, "birefringence_at_long_wavelengths": 0.283, "birefringence_at_589_nm": 0.465, "abbe_number": null, "onset_of_direct_absorption_at_1_per_μm_eV": 2.42, "onset_above_band_gap_eV": 0.12, "onset_of_direct_absorption_at_10_per_μm_eV": 2.52, "direct_absorption_at_589_nm_per_μm": 0, "efficiency_of_an_ideal_solar_cell_0.5_μm_thick_by_direct_absorption_percent": 13.4}, "ground_state": {"method": "r²SCAN+U", "program": "dft", "energy_above_hull_meV_per_atom": 36, "magnetic_order": "ferrimagnetic", "kind_of_order_is_decided_in_this_method": false}, "notes_on_the_results": {"notes": ["Every transition is moved up by 1.39 eV, which makes the least direct gap 2.38 eV, as in HSE06. The band gap in HSE06 is 2.30 eV, and without phonons nothing is absorbed between the two.", "The transition across r²SCAN+U's least direct gap, at a point near k = (0, 0.19, 0.5), is forbidden or nearly so: its Kane energy 2|p|²/m is under 0.01 eV. No transition at that point up to 3.0 eV higher has a mean Kane energy of 1 eV.", "Some polarisation reaches 1 per μm at 2.40 eV, and at 2.49 eV all of them do, a spread of 0.09 eV. The first polarisation lies at 23° from c and the last along b, 90° apart.", "Up to 9 eV, the mean ε₂, smoothed by 0.1 eV, has peaks of 2.4 at 2.7 eV, 1.7 at 3.6 eV, 1.9 at 4.2 eV and 2.6 at 7.1 eV.", "The mean index rises by 0.4437 from 656 to 486 nm, for an Abbe number of 2.6, which doesn't count, since the crystal absorbs at or near those wavelengths.", "Sunlight (AM1.5G) offers 9.0 mA/cm² above the band gap of 2.30 eV, of which a film 500 nm thick on a mirror, with no reflection at its front, absorbs 7.3 by direct transitions. With only the radiative loss of a perfect absorber with that gap, a film's efficiency would be 13.4%. That is as uncertain as the absorption near the edge.", "The shift exceeds the gap that it corrects, so the strength of the absorption near the edge is uncertain. Where that absorption is strong, the index is uncertain too, even at long wavelengths. In a magnet one shift for all transitions is crude, and those within an ion's own shell, which colour many such crystals, are missing.", "The remaining notes are on the crystal's structure and ground state.", "The magnetic order is undecided, since the lowest states are too close to rank with confidence.", "The gap depends on the order: in r²SCAN+U and on the same k-points, another state, with opposed spins and no net moment, has a gap that is 0.14 eV wider."]}, "run_times": {"this_property": ["HSE06 single point with band energies (24 atoms, 30 k-points, bands at 8 k-points, spin-polarised): 47 s on 16 vCPUs (AMD EPYC).", "r²SCAN+U single point with independent-particle optics (24 atoms, 168 k-points, 84-point k-mesh for the optics, 172 bands, k·p interpolation between the k-points, spin-polarised): 73 s on 16 vCPUs (AMD EPYC).", "r²SCAN+U single point with independent-particle optics (24 atoms, 168 k-points, 1 k-point for the optics, 50 empty bands, spin-polarised): 65 s on 16 vCPUs (AMD EPYC).", "Together these used 49 vCPU-minutes."]}}